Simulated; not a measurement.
{"formula": "Ti11CuP8", "space_group": "Pbam", "property": "orbital make-up of the electronic states", "method": {"name": "r²SCAN, with Löwdin's projections of the states", "program": "our DFT code", "known_error": "In our tests on 61 crystals, our DFT code and VASP agreed within 0.05 eV on a centre and 1 point on a share nine times in ten, but another choice of orbitals often changes a share by 10 to 60% of itself, and typically moves a centre by 0.1 eV, or by 0.3 for an early metal's d and 0.7 for a metal's p."}, "notes": ["Our DFT code projects the states on free atoms' orbitals, made orthogonal by Löwdin's method, and our own script averages over energy, so counts and shares are approximate.", "A shell's centre is the mean energy of the middle 80% of its filled states, over all its element's atoms, and its marks are the means around their 10% and 90% points. Its count includes its share of the bonds, so a formally empty shell has one too.", "Energies are from the Fermi level, and states are counted down to −12 eV, or −17 for Ti 3d and P 3p. A shell may have gaps between its marks, so its centre is a mean and needn't be a level. Weight in a distant band can pull a mark far out, and the centre too.", "Densities of states are of both spins, and are converged to about 5%, except beside narrow peaks and in dips. Those at the Fermi level are averaged over about 0.1 eV, so beside a steep edge they take in its tail.", "The rest of the states lies in shells that aren't named, such as most elements' outer s, or in no orbital, as between the atoms. Most metals' empty p shells aren't projected on, so their neighbours' counts and shares take in part of that weight."], "caution": "The crystal's structure or ground state is in some doubt; see the notes after the results.", "structure": {"cell": {"a": 9.368, "b": 18.378, "c": 3.456}, "sites": [["Ti", "2a", 0, 0, 0], ["Ti", "4g", 0.0086, 0.2723, 0], ["Ti", "4g", 0.1428, 0.5878, 0], ["Ti", "4g", 0.1906, 0.4333, 0], ["Ti", "4h", 0.1002, 0.1463, 0.5], ["Ti", "4h", 0.2295, 0.8022, 0.5], ["Cu", "2d", 0, 0.5, 0.5], ["P", "4g", 0.0839, 0.8673, 0], ["P", "4g", 0.2466, 0.2074, 0], ["P", "4h", 0.0416, 0.3703, 0.5], ["P", "4h", 0.2059, 0.0219, 0.5]], "relaxed_in": "r²SCAN", "starting_structure": "a calculated one from the Materials Project"}, "values": {"filled_shells": {"Ti 3d": {"electrons_per_atom": 3.0, "centre_eV": -2.24, "lower_mark_eV": -6.3, "upper_mark_eV": -0.4}, "Cu 3d": {"electrons_per_atom": 9.6, "centre_eV": -3.8, "lower_mark_eV": -4.9, "upper_mark_eV": -2.5}, "P 3p": {"electrons_per_atom": 3.9, "centre_eV": -4.15, "lower_mark_eV": -6.0, "upper_mark_eV": -2.5}}, "states_at_the_fermi_level_per_eV_per_atom": 0.62, "mean_states_per_eV_per_atom_in_ranges_from_the_fermi_level": {"−1.5 to 0 eV": 0.62, "−0.3 to 0 eV": 0.51, "0 to 0.3 eV": 0.78, "0 to 1.5 eV": 0.84}, "shares_at_the_fermi_level_percent": {"Ti 3d": 89, "P 3p": 4, "Cu 3d": 1, "the rest": 6}, "states_at_the_fermi_level_per_eV_per_atom_of_its_element": {"Ti 3d": 1.01, "Cu 3d": 0.1, "P 3p": 0.062}}, "ground_state": {"method": "r²SCAN", "program": "our DFT code", "energy_above_hull_meV_per_atom": 11, "magnetic_order": "none", "kind_of_order_is_decided_in_this_method": false}, "notes_on_the_results": {"notes": ["Within 1.5 eV of the Fermi level the density of states, per eV and atom and averaged over about 0.1 eV, is highest (1.01) at +1.30 eV. Within 1.5 eV of the Fermi level it is lowest (0.49) at −0.20 eV.", "The remaining notes are on the crystal's structure and ground state.", "The magnetic order is undecided, since the lowest states are too close to rank with confidence."]}, "run_times": {"this_property": ["Our DFT code, r²SCAN single point with density of states (40 atoms, 120 k-points, 532-point k-mesh for the density of states): 5.2 min on 16 vCPUs (Intel Xeon)."]}}